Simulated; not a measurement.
{"formula": "HgIn2NpCl6", "space_group": "R3", "property": "Bader charges", "method": {"name": "r²SCAN+U (U = 1 eV on Np), with Bader's analysis of the density", "program": "our DFT code", "known_error": "In our tests on over 100 crystals, our DFT code's and VASP's mean charges of an element differed by 0.01 e in the median, and by about 0.3 e at most, in perchlorates, where our DFT code's match a calculation with all the electrons."}, "notes": ["A Bader charge is not an oxidation state: in a salt it's usually smaller, and in an alloy it also counts how the atoms share the space.", "Our own script averages the atoms' charges, and gives any maximum of the density on a bond between two like atoms of a non-metal or metalloid to those atoms.", "The values leave out spin–orbit coupling.", "The remaining notes are on the crystal's structure and ground state.", "The ground state's moments on neptunium are the spins alone, without the orbital moments that spin–orbit coupling brings. The real moments on neptunium, and their order, may be quite different, or they may vanish.", "r²SCAN+U can choose the wrong magnetic order, or give one to a crystal that really has none."], "caution": "The crystal's structure or ground state is in some doubt; see the notes after the results.", "structure": {"cell": {"a": 7.493, "c": 22.812}, "sites": [["Hg", "3a", 0, 0, 0], ["In", "3a", 0, 0, 0.1519], ["In", "3a", 0, 0, 0.6884], ["Np", "3a", 0, 0, 0.507], ["Cl", "9b", 0.0797, 0.3193, 0.4418], ["Cl", "9b", 0.1061, 0.7572, 0.2407]], "relaxed_in": "r²SCAN+U (U = 1 eV on Np)", "starting_structure": "a calculated one from the Alexandria database"}, "values": {"mean_charges_e": {"Hg": 0.02, "In": 0.83, "Np": 2.34, "Cl": -0.67}, "mean_basin_volumes_Å3": {"Hg": 49.2, "In": 31.8, "Np": 18.3, "Cl": 34.4}}, "ground_state": {"method": "r²SCAN+U", "program": "our DFT code", "energy_above_hull_meV_per_atom": 152, "magnetic_order": "ferromagnetic", "kind_of_order_is_decided_in_this_method": false}, "notes_on_the_results": {"notes": ["The basins leave out 9% of the cell, where the density is under 0.001 electrons per bohr³.", "The remaining notes are on the crystal's structure and ground state.", "The magnetic order is undecided, since the lowest states are too close to rank with confidence. The spins lie 7.5 Å or more apart and hardly couple, so they would be paramagnetic at all but the lowest temperatures.", "The gap depends on the order: in r²SCAN+U and on the same k-points, another state, with opposed spins and no net moment, has a gap that is 0.05 eV wider."]}, "run_times": {"this_property": ["Our DFT code, r²SCAN+U single point with Bader charges (10 atoms, 128 k-points, spin-polarised): 49 s on 16 vCPUs (Intel Xeon)."]}}